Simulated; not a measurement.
{"formula": "InSnSe3", "space_group": "P-31m", "property": "Bader charges", "method": {"name": "r²SCAN+rVV10, with Bader's analysis of the density", "program": "our DFT code", "known_error": "In our tests on over 100 crystals, our DFT code's and VASP's mean charges of an element differed by 0.01 e in the median, and by about 0.3 e at most, in perchlorates, where our DFT code's match a calculation with all the electrons."}, "notes": ["A Bader charge is not an oxidation state: in a salt it's usually smaller, and in an alloy it also counts how the atoms share the space.", "Our own script averages the atoms' charges, and gives any maximum of the density on a bond between two like atoms of a non-metal or metalloid to those atoms.", "The values leave out spin–orbit coupling."], "caution": "The crystal's structure or ground state is in some doubt; see the notes after the results.", "structure": {"cell": {"a": 6.791, "c": 6.957}, "sites": [["In", "2c", "1/3", "2/3", 0], ["Sn", "2e", 0, 0, 0.1935], ["Se", "6k", 0.3691, 0, 0.2595]], "relaxed_in": "r²SCAN+rVV10", "starting_structure": "a calculated one from the Alexandria database"}, "values": {"mean_charges_e": {"In": 1.19, "Sn": 0.91, "Se": -0.7}, "mean_basin_volumes_Å3": {"In": 17.7, "Sn": 22.5, "Se": 32.9}}, "ground_state": {"method": "r²SCAN+rVV10", "program": "our DFT code", "energy_above_hull_meV_per_atom": 84, "magnetic_order": "none"}, "notes_on_the_results": {"notes": ["The remaining notes are on the crystal's structure and ground state.", "In r²SCAN+rVV10, a gap as narrow as this crystal's is often half the real one, or less."]}, "run_times": {"this_property": ["Our DFT code, r²SCAN+rVV10 single point with Bader charges (10 atoms, 150 k-points): 15 s on 4 vCPUs (AMD EPYC)."]}}